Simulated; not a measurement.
{"material": "amorphous Sb₂₇As₁₈Se₅₅", "nominal_atomic_percent": {"As": 18.0, "Sb": 27.0, "Se": 55.0}, "how_its_cells_were_made": "A learned potential (a NEP) cooled 6 melts of about 100 atoms (starting temperature 1200 K) at 0.7 K/ps, under 0.3 GPa, and another, PET-MAD, annealed them. VASP, in r²SCAN+rVV10 without spin, then relaxed each glass's atoms and volume at 0 K. The melts were cooled under a load, which was chosen to bring six trial glasses near their measured densities. So fast a quench leaves more disorder than a real glass has, and the composition may really crystallise or unmix.", "cell": "Number 3 of 6. One cell's values scatter about the glass's.", "atoms_in_the_cell": {"As": 18, "Sb": 26, "Se": 54}, "structure": {"method": "A learned potential's quench, last relaxed in r²SCAN+rVV10 by our DFT code.", "cubic_cell_side_angstrom": 14.321, "positions_angstrom": {"As": [[8.2, 4.38, 14.0], [10.16, 8.64, 5.65], [0.68, 7.27, 7.17], [12.49, 1.08, 10.54], [5.85, 3.5, 9.48], [12.4, 8.63, 4.53], [2.84, 9.12, 9.56], [13.73, 13.88, 7.35], [13.35, 1.41, 12.92], [11.54, 11.68, 9.22], [9.31, 7.26, 3.83], [7.14, 6.48, 4.69], [10.81, 5.33, 4.27], [6.17, 3.02, 13.62], [2.38, 6.97, 2.84], [8.36, 3.73, 2.03], [2.26, 13.87, 1.33], [0.66, 4.89, 0.64]], "Sb": [[0.15, 10.46, 11.94], [0.9, 3.23, 5.89], [8.81, 4.75, 7.57], [11.05, 11.94, 4.59], [12.73, 4.94, 9.39], [4.83, 0.09, 10.91], [5.32, 11.2, 9.19], [9.2, 8.43, 9.31], [5.69, 7.08, 9.6], [9.74, 2.58, 12.61], [5.4, 0.52, 6.8], [11.74, 8.14, 13.53], [1.39, 3.88, 11.39], [6.89, 10.68, 5.44], [3.45, 1.88, 3.93], [10.88, 13.15, 13.65], [2.44, 10.37, 0.9], [4.02, 6.03, 0.05], [7.73, 10.67, 1.67], [3.18, 7.65, 6.14], [5.94, 10.97, 12.75], [8.06, 7.43, 12.96], [12.18, 1.46, 4.14], [1.46, 6.84, 9.72], [7.41, 14.11, 3.46], [13.07, 9.53, 8.24]], "Se": [[10.53, 14.15, 11.21], [10.37, 6.59, 11.98], [1.95, 8.91, 4.18], [7.8, 5.83, 10.29], [1.19, 10.55, 8.49], [3.03, 12.5, 13.79], [4.79, 5.21, 8.03], [7.06, 8.38, 7.76], [1.64, 6.55, 13.43], [9.59, 13.01, 2.55], [0.09, 2.57, 3.42], [13.1, 13.41, 3.86], [10.74, 7.07, 7.39], [3.25, 12.72, 9.74], [11.63, 10.08, 2.8], [9.48, 10.87, 8.28], [13.22, 4.52, 11.97], [10.65, 4.53, 2.0], [8.01, 9.74, 11.59], [5.91, 8.48, 4.07], [11.68, 10.32, 12.05], [10.56, 3.52, 9.13], [5.67, 2.5, 5.13], [2.89, 9.37, 11.93], [11.4, 13.41, 7.47], [4.71, 11.38, 6.66], [0.09, 6.39, 2.43], [5.79, 9.29, 0.39], [7.85, 13.65, 5.93], [14.26, 10.18, 0.17], [7.49, 12.53, 14.18], [4.4, 0.56, 1.87], [0.33, 3.17, 9.05], [13.0, 1.9, 6.71], [9.47, 3.59, 5.25], [9.54, 8.48, 0.56], [4.81, 4.59, 12.32], [2.12, 12.0, 2.88], [7.48, 2.38, 8.1], [7.28, 1.79, 11.87], [6.87, 13.28, 9.76], [13.48, 13.45, 13.65], [5.85, 11.9, 3.3], [6.86, 5.63, 2.37], [3.99, 1.94, 9.18], [2.84, 4.1, 1.38], [10.09, 1.16, 0.39], [14.15, 13.84, 9.73], [3.19, 5.54, 4.64], [13.76, 8.09, 10.85], [13.82, 5.43, 6.18], [13.34, 10.49, 5.76], [1.41, 1.56, 12.61], [3.03, 14.29, 5.58]]}}, "density": {"method": "The volume that VASP's r²SCAN+rVV10 gave after the learned potential's quench.", "known_error": "It was about 4% under the measured density in 32 chalcogenide glasses and films.", "g_per_cm3": 4.96}, "thermal_conductivity": {"method": "Calculated by the harmonic theory of Allen and Feldman, in r²SCAN+rVV10 without spin, by our plane-wave PAW DFT code. That relaxed the cell's atoms again at its volume, to 0.003 eV/Å, and found its force constants by perturbation theory, at 300 eV and Γ. They were interpolated to 4×4×4 wavevectors, with the long-ranged forces of the Born charges. A mode's diffusivity sums its couplings to the others by the heat flux, and we gave that sum's delta function a Gaussian's standard deviation of 0.36 meV, which is four spacings of the lower half of the modes. The modes have Bose–Einstein statistics, and the structure is frozen at every temperature. Anharmonicity, the long free paths of sound waves, any electrons' heat and a film's interfaces are left out.", "known_error": "It usually reads low, and it failed its check on changes. For about 35 chalcogenide glasses and films at room temperature, it gave a median of about 0.75 of the measured value, and 0.6 to 1.15 for eight in ten. Most bulk selenides read about 0.7, as did Ge₂Sb₂Te₅, the best-measured film, while one laboratory's films and two Te-rich glasses mostly read high. It followed the changes among bulk Ge–Ga–Se glasses, but among like tellurides it did worse than assuming none. Other temperatures are unchecked, and many such glasses soften or crystallise below 600 K.", "at_300_k_w_per_m_k": 0.146, "along_x_y_and_z_at_300_k_w_per_m_k": [0.12, 0.16, 0.157], "by_temperature_w_per_m_k": {"100 K": 0.131, "150 K": 0.139, "200 K": 0.143, "250 K": 0.145, "300 K": 0.146, "400 K": 0.147, "500 K": 0.147, "600 K": 0.147}}, "dielectric_response": {"method": "Perturbation theory in r²SCAN+rVV10 by our DFT code, on one shifted k-point, with the ions' part from the harmonic modes at Γ. One soft mode can dominate that part in a cell.", "known_error": "These weren't checked against measurements, and defect levels in a quenched cell's gap can inflate them. In 99 chalcogenide cells the electronic constant was a median 6% above that of a method in VASP, and the static one 9%. In this cell, the program warned that the k-points may be too few for this response.", "electronic_dielectric_constant": 10.3, "static_dielectric_constant": 19.4, "mean_born_charges_e": {"As": 1.1, "Sb": 2.98, "Se": -1.8}}, "run_times": ["r²SCAN+rVV10 relaxation, perturbation theory with a field and Allen–Feldman sums in our DFT code (98 atoms): 1,130 s on 16 vCPUs (AMD EPYC)."]}